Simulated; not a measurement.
{"formula": "La3Ni", "space_group": "P2_1/m", "property": "electric field gradients and quadrupole couplings", "method": {"name": "r²SCAN", "program": "our DFT code", "known_error": "These runs use our DFT code's usual PAW data, as the ground state did."}, "notes": ["The gradients are for atoms at rest. Vzz is the tensor's principal value of largest size. A coupling is the size of eQVzz/h, for the isotope's tabulated quadrupole moment Q (Stone, IAEA, INDC(NDS)-0833, 2021). A site's number counts its element's sites in the structure's order.", "The gradients are those of the magnetic state, whose order, uneven filling of the orbitals or slight distortion can give a site a gradient or an asymmetry that the structure's symmetry forbids. Where it makes a site's atoms differ, the largest is given. An NQR line leaves out the hyperfine field of that order, which would split it."], "caution": "Some of these results are doubtful; see the notes after them.", "values": {"sites": {"La1": {"Vzz_1e21_V_per_m2": 5.98, "asymmetry": 0.68, "Vzz_axis": "at 89° to its shortest bond (to Ni)", "isotope": "139La", "quadrupole_coupling_size_MHz": 29.8, "highest_NQR_line_MHz": 6.08}, "La2": {"Vzz_1e21_V_per_m2": 4.92, "asymmetry": 0.59, "Vzz_axis": "at 78° to its shortest bond (to Ni)", "isotope": "139La", "quadrupole_coupling_size_MHz": 24.5, "highest_NQR_line_MHz": 5.06}, "La3": {"Vzz_1e21_V_per_m2": -4.56, "asymmetry": 0.87, "Vzz_axis": "along a", "isotope": "139La", "quadrupole_coupling_size_MHz": 22.7, "highest_NQR_line_MHz": 4.47}, "Ni": {"Vzz_1e21_V_per_m2": 5.85, "asymmetry": 0.63, "isotope": "61Ni", "quadrupole_coupling_size_MHz": 22.9, "highest_NQR_line_MHz": 12.2}}}, "structure": {"cell": {"a": 7.411, "b": 3.845, "c": 8.91, "beta": 102.04}, "sites": [["La", "2e", 0.079, 0.25, 0.3485], ["La", "2e", 0.5942, 0.25, 0.3496], ["La", "2e", 0.7397, 0.25, 0.9705], ["Ni", "2e", 0.2067, 0.25, 0.7931]], "relaxed_in": "r²SCAN", "starting_structure": "a calculated one from the Alexandria database"}, "ground_state": {"method": "r²SCAN", "program": "our DFT code", "energy_above_hull_meV_per_atom": null, "magnetic_order": "ferromagnetic", "kind_of_order_is_decided_in_this_method": false}, "notes_on_the_results": {"notes": ["The gradient at Ni is less sure than the known error says. In our repeats of gradients over 0.3 × 10²¹ V/m² that passed our other checks, our DFT code's and VASP's sizes differed by over a quarter at 17 of 48 sites of Ni, against 4% of the sites of most other elements.", "At Ni, a coarser mesh of k-points may change the gradient by up to a quarter, or by 0.04 × 10²¹ V/m² where it is small.", "Where the asymmetry is near 1, Vzz's sign and axis say little.", "The remaining notes are on the crystal's structure and ground state.", "The magnetic order is undecided, since a rougher run with opposed spins, which are slight within the atomic spheres, ended near or below parallel spins and wasn't followed up. DFT often gives a metal weak moments that the real one lacks, so this one's may not be real.", "We don't give the energy above the hull, which is in doubt."]}, "run_times": {"this_property": ["Our DFT code, r²SCAN single point with electric field gradients (8 atoms, 1,568 k-points, spin-polarised): 7.7 min on 16 vCPUs (Intel Xeon).", "Our DFT code, r²SCAN single point with electric field gradients on a coarser k-mesh as a check (8 atoms, 756 k-points, spin-polarised): 4.5 min on 16 vCPUs (Intel Xeon).", "Together these used 3.2 vCPU-hours."]}}